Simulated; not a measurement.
{"formula": "Ag3NpBr6Cl2", "space_group": "C2/m", "property": "magnetic ground state among collinear orders", "method": {"name": "r²SCAN+rVV10", "program": "dft", "known_error": "On compounds of Ce, Yb and the actinides in our tests, it told rightly whether a magnet has a net moment or is an antiferromagnet in 29 of 41, and gave moments to 30 of 43 that have no magnetic order."}, "notes": ["The moments are spins alone, and a site's is that within a sphere whose radius is about 0.4 of its atom's shortest bond.", "A label such as Ag1 counts that element's sites, in the structure's order.", "The values with spin–orbit coupling rest on a further run, with no atom moved and the spins started along c. All the others leave it out. A small change in an actinide's spin doesn't show that the coupling matters little.", "The polarisation is averaged over about 0.1 eV.", "A partly filled 5f shell has several states in r²SCAN, and a calculation can end in one that is up to 0.1 eV per atom above the lowest, with another gap and another ranking of the magnetic orders.", "The moments on neptunium are the spins alone, without the orbital moment, which opposes the spin and is usually as large or larger. The real moments on neptunium, and their order, may be quite different, or they may vanish.", "Without a U, r²SCAN+rVV10 can turn an insulating oxide or halide with moments into a metal.", "r²SCAN+rVV10 can give a metal moments that are too large, or that the real one lacks, and can choose the wrong order."], "caution": "Some of these results are doubtful; see the notes after them.", "structure": {"cell": {"a": 13.402, "b": 7.804, "c": 6.466, "beta": 101.59}, "sites": [["Ag", "2a", 0, 0, 0], ["Ag", "4f", 0.25, 0.25, 0.5], ["Np", "2d", 0, 0.5, 0.5], ["Br", "4i", 0.3633, 0, 0.767], ["Br", "8j", 0.1033, 0.2433, 0.754], ["Cl", "4i", 0.1569, 0, 0.2668]], "relaxed_in": "r²SCAN+rVV10", "starting_structure": "a calculated one from the Alexandria database"}, "values": {"magnetic_order": "ferromagnetic", "kind_of_order_is_decided_in_this_method": false, "net_moment_μB_per_formula_unit": 2.63, "magnetisation_T": 0.092, "site_moments_μB": {"Ag1": -0.05, "Ag2": -0.05, "Np": 2.96, "Br1": -0.04, "Br2": -0.05, "Cl": -0.04}, "spin_polarisation_at_fermi_level_percent": 21, "with_spin_orbit": {"sizes_of_spin_moments_μB": {"Np": 2.8}, "net_spin_moment_μB_per_formula_unit": 2.62}, "without_it_on_the_same_k_points": {"sizes_of_spin_moments_μB": {"Np": 2.96}, "net_spin_moment_μB_per_formula_unit": 2.75}, "list_of_orders": [{"order": "parallel spins", "energy_meV_per_magnetic_atom": 0}, {"order": "spins opposed in all of the Np–Np pairs at 6.47 Å and none at 7.75 Å", "energy_meV_per_magnetic_atom": 0.1}, {"order": "spins opposed in none of the Np–Np pairs at 6.47 Å and half at 7.75 Å", "energy_meV_per_magnetic_atom": 1.7}, {"order": "spins opposed in none of the Np–Np pairs at 6.47 Å and all at 7.75 Å", "energy_meV_per_magnetic_atom": 5.1}]}, "ground_state": {"method": "r²SCAN+rVV10", "program": "dft", "energy_above_hull_meV_per_atom": 52}, "notes_on_the_results": {"notes": ["By their coarse meshes of k-points, the list's energies can be several meV off.", "The magnetic order is undecided, since the lowest states are too close to rank with confidence. One of them has opposed spins and no net moment, and the values are for another.", "This is the lowest state found from 17 collinear starts. The list's distances and energies, per Np, are from rougher runs with fewer k-points, on the structure relaxed from parallel spins. With the full k-points, and relaxed only where that promised a gain, the best other state lies 3.5 meV per Np higher. The list leaves out further states, from +6.8 up.", "The ground state's Fermi level lies about 0.4 eV below a gap of about 0.6 eV, with 1 hole between them for every 12 atoms. r²SCAN puts the filled 5f levels of neptunium too high and the empty ones too low, which can close a gap, and then makes its magnetic order and spin polarisation unreliable."]}}